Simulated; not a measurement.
{"formula": "Hf2ZrC2", "space_group": "R-3m", "property": "optical response and colour of a metal", "method": {"name": "r²SCAN", "program": "dft", "known_error": "In our tests on 21 metals, its reflectance near 633 nm missed the measured one by 4 percentage points in the median, but by 19 to 28 in copper, TiN and AuAl₂, and in an earlier test by 38 in VN."}, "notes": ["The spectrum is that of independent particles, without local fields or spin–orbit coupling. The free electrons' damping isn't calculated, but taken as 0.1 eV. The transitions between bands are smeared by 0.1 eV, and their lifetimes, which would smooth peaks and dips, are left out.", "A reflectance is a flat surface's at normal incidence, and the colour is that of its mirror reflection in daylight. They and ε are means over polarisations. The film is free-standing and has that mean ε, and the sunlight is AM1.5G. The sphere is far smaller than the wavelength, and a value for a range is a mean over photon energy.", "The lowest plasmon is taken as the first energy at which ε₁ rises through zero with an ε₂ under 2, or under 5 if that zero is sharp. The strongest peak of energy loss can lie far higher. Over 8 eV ε₁ often grazes zero, so the plasmon can be many eV wide, and another zero could have counted. Its energy hasn't been tested against measurement."], "values": {"unscreened_plasma_energy_of_free_electrons_eV": 3.57, "least_unscreened_plasma_energy_over_polarisations_eV": 3.06, "polarisation_of_plasmon_and_onset": "across c", "lowest_plasmon_eV": 15.01, "interband_onset_eV": null, "reflectance_percent": {"450 nm": 43, "550 nm": 44, "633 nm": 43, "650 nm": 42}, "permittivity_at_633_nm": {"ε1": 7.8, "ε2": 15}, "interband_ε2": {"0.5 eV": 21, "0.75 eV": 35, "1 eV": 25, "1.25 eV": 15, "1.5 eV": 11, "2 eV": 15, "3 eV": 14, "5 eV": 8.6}, "colour_CIELAB": {"L*": 72, "a*": -1, "b*": 1, "C*": 1}, "sunlight_absorbed_by_an_opaque_piece_percent": 52, "daylight_through_a_10_nm_film_percent": 30, "width_of_hyperbolic_range_eV": 0.0, "absorption_of_a_small_sphere_in_water_um2_per_um3": {"400 to 700 nm": 14, "700 to 1350 nm": 7.7}, "mean_interband_ε2_from_800_to_2500_nm": 22}, "structure": {"cell": {"a": 3.309, "c": 24.063}, "sites": [["Hf", "6c", 0, 0, 0.2257], ["Zr", "3a", 0, 0, 0], ["C", "6c", 0, 0, 0.3926]], "relaxed_in": "r²SCAN", "starting_structure": "a calculated one from the Alexandria database"}, "ground_state": {"method": "r²SCAN", "program": "dft", "energy_above_hull_meV_per_atom": 42, "magnetic_order": "none"}, "notes_on_the_results": {"notes": ["The free electrons' plasma energy is 3.57 eV (3.8 across c and 3.1 along c). The plasmon is given for light polarised across c, where the crystal conducts best. That polarisation's ε₁ first rises through zero at 0.61 eV, but with an ε₂ of 33 that is too damped to count as a plasmon. The lowest zero that is sharp, or has little loss, is the plasmon at 15.01 eV.", "Up to 8 eV, the mean ε₂ of the transitions between bands has local peaks of 37 at 0.8 eV and 15 at 2.1 eV. For light polarised across c, the ε₂ of the transitions between bands is already over 1 at 0.3 eV, the lowest energy that is looked at, so no onset is given. A clear window, in which it stays under 1 just above the plasmon, is looked for only where the plasmon lies under 5 eV.", "At 633 nm, by axis, ε is 6.2 + 12i across c and 11 + 22i along c. Depending on the polarisation, it reflects 39% across c and 51% along c, a contrast of 12 points.", "Between 0.5 and 5 eV, a small sphere of it in water absorbs with its most prominent peak at 3.73 eV, where its cross-section for each volume is 39 μm² per μm³ and ε is −0.89 + 6.9i for the polarisation that absorbs most. The sphere's plasmon needs ε₁ near −3.5 and a small ε₂.", "From 0.80 eV to 1.48 eV, ε₁ is negative for one polarisation and positive for another, and that is the widest of several such stretches. But to count as hyperbolic it has to be larger in size than ε₂ in both, and no such range is 0.05 eV wide. Within that stretch it comes nearest at 1.20 eV, where ε is −5.5 + 17i across c and 4.9 + 16i along c."]}, "run_times": {"this_property": ["r²SCAN single point with independent-particle optics (5 atoms, 1,024 k-points, 39 empty bands): 7.9 min on 4 vCPUs (AMD EPYC)."]}}